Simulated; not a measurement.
{"formula": "AlSnSe2", "space_group": "I4/mcm", "property": "band gap", "method": {"name": "HSE06, without phonons or spin–orbit coupling, but for the values that name the coupling", "program": "dft", "known_error": "In our tests HSE06 closed several narrow gaps, of up to 0.3 eV, and an optical one of 0.75 eV. A zero can also be false where the real crystal has a lower symmetry."}, "notes": ["The calculation keeps the crystal's symmetry, so it could miss a gap that needs orbitals or charges to order, or atoms to pair."], "structure": {"cell": {"a": 8.138, "c": 6.295}, "sites": [["Al", "4b", 0, 0.5, 0.25], ["Sn", "4c", 0, 0, 0], ["Se", "8h", 0.1591, 0.6591, 0]], "relaxed_in": "r²SCAN+rVV10", "starting_structure": "a calculated one from the Alexandria database"}, "values": {"band_gap_eV": 0.0, "band_gap_with_spin_orbit_eV": 0.0}, "ground_state": {"method": "r²SCAN+rVV10", "program": "dft", "energy_above_hull_meV_per_atom": 75, "band_gap_eV": 0.0, "band_gap_with_spin_orbit_eV": 0.0, "magnetic_order": "none"}, "notes_on_the_results": {"notes": ["When HSE06 is made self-consistent with spin–orbit coupling, there is still no gap."]}, "run_times": {"this_property": ["HSE06 single point with band energies (8 atoms, 5×5×5 k-mesh, bands at 6 k-points): 1.8 min on 16 vCPUs (AMD EPYC).", "r²SCAN+SOC single point with band energies (8 atoms, 160 k-points, with a search for the band edges over many further k-points): 15 s on 16 vCPUs (AMD EPYC).", "HSE06+SOC single point with band energies (8 atoms, 5×5×5 k-mesh, bands at 2 k-points): 3.8 min on 32 vCPUs (AMD EPYC).", "r²SCAN single point, 2 runs (8 atoms): 5 s (45 k-points) and 13 s (8×8×8 k-mesh) on 4 vCPUs (AMD EPYC).", "r²SCAN single point with band energies (8 atoms, 256 k-points, bands at 146 k-points): 11 s on 16 vCPUs (AMD EPYC).", "Together these used 2.6 vCPU-hours."]}}